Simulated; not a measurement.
{"formula": "NaLiCoCl4", "space_group": "C2", "property": "effective masses", "method": {"name": "r²SCAN+U+rVV10 without spin–orbit coupling or phonons, as the bare bands' conductivity masses, averaged over each edge's carriers at 300 K", "program": "The DFT code and BoltzTraP2 26.3.1"}, "notes": ["A carrier's mass is the harmonic mean over directions.", "The distance to the next band is the least at one k-point, among the states within 0.1 eV of the edge.", "The moments are held in their order, which a real crystal may have lost at 300 K. Another order, even of nearly the same energy, can halve or double a heavy mass.", "Values are capped at 50 mₑ. A heavier mass is only rough, and the interpolation's noise can make it far too light.", "These masses can depend strongly on the U, and with the same U two codes differed by a quarter in one of our tests. Real carriers in such a crystal may hop as small polarons, which are left out.", "The remaining notes are on the crystal's structure and ground state.", "In our tests on five chlorides and bromides, the gap in r²SCAN with a U was up to 1.5 eV too narrow.", "r²SCAN+U+rVV10 can choose the wrong magnetic order, or give one to a crystal that really has none."], "caution": "Some of these results are doubtful; see the notes after them.", "values": {"electron_mass_mₑ": "over 50", "electron_masses_by_direction_mₑ": {"at 15° from c": "over 50", "at 15° from the normal to the bc plane": "over 50", "along b": "over 50"}, "electron_density_of_states_mass_mₑ": 31, "effective_density_of_conduction_states_at_300_K_per_cm3": 4.3e+21, "distance_to_the_next_conduction_band_of_its_spin_eV": 0.28, "hole_mass_mₑ": 6.6, "hole_masses_by_direction_mₑ": {"along b": 4.0, "at 6° from a": 6.5, "at 6° from the normal to the ab plane": 20}, "hole_density_of_states_mass_mₑ": 5.0, "effective_density_of_valence_states_at_300_K_per_cm3": 2.8e+20, "distance_to_the_next_valence_band_of_its_spin_eV": 0.08}, "structure": {"cell": {"a": 7.896, "b": 7.747, "c": 6.386, "beta": 127.84}, "sites": [["Na", "2a", 0, 0, 0], ["Li", "2a", 0, 0.4702, 0], ["Co", "2b", 0, 0.6838, 0.5], ["Cl", "4c", 0.2269, 0.5228, 0.4678], ["Cl", "4c", 0.2313, 0.7677, 0.9425]], "relaxed_in": "r²SCAN+U+rVV10 (U = 2.3 eV on Co)", "starting_structure": "a calculated one from the Alexandria database"}, "ground_state": {"method": "r²SCAN+U+rVV10", "program": "dft", "energy_above_hull_meV_per_atom": 63, "magnetic_order": "antiferromagnetic"}, "notes_on_the_results": {"notes": ["Electrons: 490 mₑ at 15° from c, 530 at 15° from the normal to the bc plane and 1000 along b, with a harmonic mean of 610. Their density-of-states mass, with all bands and valleys, is 31.1 mₑ. At the edge's own wavevector, the next band of its spin lies 0.37 eV higher. Among the states within 0.1 eV of the edge, that vertical distance falls to about 0.28 eV.", "The magnetic cell is twice as large as the crystal's primitive cell. That folds the bands, so the next band can be the same one, brought from another wavevector.", "The remaining notes are on the crystal's structure and ground state.", "The crystal's relaxation began in space group I-4 with 7 atoms in the primitive cell, and didn't keep that symmetry."], "on_the_method": {"known_error": "We have no test on magnets or on bands as narrow as its electrons' and holes', whose masses depend strongly on the functional and the U, and whose real carriers often hop as small polarons."}}, "run_times": {"this_property": ["r²SCAN+U+rVV10 single point with band energies, 6 runs (14 atoms, 128 k-points, spin-polarised): from 18 s (bands at 1 k-point) to 2.1 min (bands at 57 k-points) on 16 vCPUs (Intel Xeon), summing to 6.3 min.", "BoltzTraP2, band interpolation and Boltzmann transport (14 atoms, 14 bands, 301 irreducible k-points): 8 s on 4 vCPUs (Intel Xeon).", "Together these used 1.7 vCPU-hours."]}}